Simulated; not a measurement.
{"formula": "TlLaBr4", "space_group": "C2/c", "property": "refractive index and optical absorption", "method": {"name": "r²SCAN+rVV10 by independent particles, moved to HSE06's gap, without excitons, local fields, phonons or spin–orbit coupling", "program": "dft", "known_error": "In our tests on 54 crystals with direct gaps over 1.2 eV, it missed the refractive index measured below the gap by 3% on average, while Abbe numbers were about a quarter too high, and absorption near the edge was often only half the measured."}, "notes": ["If p, d or f levels of Tl form a band edge, spin–orbit coupling mixes them, which can brighten a weak or forbidden transition, though not one that parity forbids, and can shrink the spread between polarisations. r²SCAN+rVV10 misplaces the f levels of La, so the transitions from or to them are unreliable.", "The onsets rest on HSE06's gap, which is too narrow in such halides, and leave out excitons, which lower a real edge and so take back part of that error. In our tests on five, that gap lay from 1.5 eV under the measured edge of absorption to 0.3 above it.", "In our tests on five halides of Tl or Pb, HSE06's gap with the coupling was 0.4 to 1.0 eV narrower than the measured one.", "Coordinates of k are in the reciprocal axes of the conventional cell.", "The remaining notes are on the crystal's structure and ground state.", "Without spin–orbit coupling, the gap in r²SCAN+rVV10 of a halide of Tl or Pb is typically about 10% too narrow."], "caution": "Some of these results are doubtful; see the notes after them.", "values": {"refractive_index_at_long_wavelengths": 1.87, "electronic_permittivity": 3.49, "refractive_index_at_589_nm": 1.92, "refractive_index_at_589_nm_by_polarisation": {"at 25° from c": 1.87, "at 48° from a": 1.92, "along b": 1.96}, "birefringence_at_long_wavelengths": 0.08, "birefringence_at_589_nm": 0.09, "abbe_number": 24, "onset_of_direct_absorption_at_1_per_μm_eV": 4.74, "onset_above_band_gap_eV": 0.08, "onset_of_direct_absorption_at_10_per_μm_eV": 5.39, "direct_absorption_at_589_nm_per_μm": 0, "efficiency_of_an_ideal_solar_cell_0.5_μm_thick_by_direct_absorption_percent": 0.0}, "structure": {"cell": {"a": 7.986, "b": 18.989, "c": 6.878, "beta": 113.22}, "sites": [["Tl", "4e", 0, 0.1891, 0.25], ["La", "4e", 0, 0.4259, 0.25], ["Br", "8f", 0.2248, 0.4524, 0.7], ["Br", "8f", 0.2483, 0.32, 0.2276]], "relaxed_in": "r²SCAN+rVV10", "starting_structure": "a calculated one from the Alexandria database"}, "ground_state": {"method": "r²SCAN+rVV10", "program": "dft", "energy_above_hull_meV_per_atom": 123, "magnetic_order": "none"}, "notes_on_the_results": {"notes": ["Every transition is moved up by 0.88 eV, which makes the least direct gap 4.72 eV, as in HSE06. The band gap in HSE06 is 4.66 eV, and without phonons nothing is absorbed between the two.", "The transition across r²SCAN+rVV10's least direct gap, at a point near k = (0.37, 0, 0.35), is weak: its Kane energy 2|p|²/m is 0.11 eV, as a mean over polarisations. The first transition at that point whose mean Kane energy is 1 eV or more lies 1.19 eV higher.", "Some polarisation reaches 1 per μm at 4.72 eV, and at 4.81 eV all of them do, a spread of 0.09 eV. The first polarisation lies along b and the last at 5° from c, 90° apart.", "Up to 12 eV, the mean ε₂, smoothed by 0.1 eV, has a peak of 8.2 at 6.9 eV.", "Spin–orbit coupling, which is left out, narrows the least direct gap by 0.08 eV, and may move the onsets by as much."]}, "run_times": {"this_property": ["HSE06 single point with band energies (12 atoms, 12 k-points, bands at 7 k-points): 22 s on 16 vCPUs (Intel Xeon).", "r²SCAN+rVV10 single point with independent-particle optics (12 atoms, 40 k-points, 156 bands, k·p interpolation between the k-points): 87 s on 4 vCPUs (Intel Xeon).", "r²SCAN+rVV10 single point with independent-particle optics (12 atoms, 40 k-points, 1 k-point for the optics, 61 empty bands): 50 s on 4 vCPUs (Intel Xeon).", "Together these used 15 vCPU-minutes."]}}